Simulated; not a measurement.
{"series": "Core levels after adsorption of SiH2I2 on bare oxides", "what_changes": "the oxide", "about": "These values are gathered from the members' own records, and the series may have further members that aren't given here. A pair of members is compared in the methods that have both. The methods disagree on it if two put it in opposite orders, each by more than any stated margin, and it's otherwise too close to tell if one is within that margin. Signs are counted likewise. A percentage is null where the mean size is within the margin. Agreement between methods doesn't show that they're right.", "quantities": [{"quantity": "Si 2p3/2 binding energy from the clean face's vacuum level, in eV", "methods_and_checks": ["Plane-wave PAW DFT in VASP 6.6.1, as the difference of total energies with and without a core hole, corrected on a surface for the hole's periodic images. Each functional takes the same structure, which r²SCAN+rVV10 in our DFT code relaxed, mostly from a learned potential's proposal. Each element's binding energies are tied to one measured line, so the functionals' agreement on their size shows little, and it's their changes between members that test them. The runs have a frozen core, and on our test molecules r²SCAN's 2p shifts of Al, Si, P and S were on average 6 to 7% larger than all-electron PySCF's, by up to 0.6 eV, and some metals' were off by as large a share or more. A small shift whose initial- and final-state parts nearly cancel can be off by a larger one. A member with unlike atoms of an element gives the sort that its note names. Unless the quantity names an element, that atom can be of another element from one member to the next, as the one that binds comes first. Outside metals each face has its own zero, its vacuum level, so a change of binding energy between faces includes that of their potentials, and spectra wouldn't show it as it stands. Members can differ in their site and coverage, and their own records have the known errors."], "members": [{"member": "bare MgO(100)", "note": "2p3/2 of Si in SiH2I2, bonded to 2 H and 2 I, and to O of the surface; its sort is unchecked against measurements", "r²SCAN": 106.05, "HSE06": 106.13, "PBEsol": 105.95}, {"member": "bare α-Al₂O₃(0001)", "note": "2p3/2 of Si in SiH2I2, bonded to 2 H and 2 I, and to O of the surface; its sort is unchecked against measurements", "r²SCAN": 107.83, "HSE06": 107.96, "PBEsol": 107.66}, {"member": "bare anatase TiO₂(101)", "note": "2p3/2 of Si in SiH2I2, bonded to 2 H and 2 I; its sort is unchecked against measurements", "r²SCAN": 107.52, "HSE06": 107.62, "PBEsol": 107.4}, {"member": "bare monoclinic ZrO₂(-111)", "note": "2p3/2 of Si in SiH2I2, bonded to 2 H and I, and to O of the surface; its own record has a doubt; its sort is unchecked against measurements", "r²SCAN": 106.74, "HSE06": 106.86, "PBEsol": 106.63}], "agreement": {"margin": 0.1, "all methods": {"on_each_member's_sign": {"agree": 4, "disagree": 0}, "on_each_pair's_order": {"agree": 6, "disagree": 0}}, "HSE06 against r²SCAN": {"on_each_member's_sign": {"agree": 4, "disagree": 0}, "on_each_pair's_order": {"agree": 6, "disagree": 0}, "mean_difference": 0.108, "mean_absolute_difference_as_percent_of_the_mean_size": 0.1, "mean_absolute_difference_in_changes_between_members_as_percent_of_their_mean_size": 2.8}, "PBEsol against r²SCAN": {"on_each_member's_sign": {"agree": 4, "disagree": 0}, "on_each_pair's_order": {"agree": 6, "disagree": 0}, "mean_difference": -0.125, "mean_absolute_difference_as_percent_of_the_mean_size": 0.1, "mean_absolute_difference_in_changes_between_members_as_percent_of_their_mean_size": 3.6}}}, {"quantity": "shift from free SiH2I2's Si bonded to 2 H and 2 I, in eV", "methods_and_checks": ["Plane-wave PAW DFT in VASP 6.6.1, as the difference of total energies with and without a core hole, corrected on a surface for the hole's periodic images. Each functional takes the same structure, which r²SCAN+rVV10 in our DFT code relaxed, mostly from a learned potential's proposal. Each element's binding energies are tied to one measured line, so the functionals' agreement on their size shows little, and it's their changes between members that test them. The runs have a frozen core, and on our test molecules r²SCAN's 2p shifts of Al, Si, P and S were on average 6 to 7% larger than all-electron PySCF's, by up to 0.6 eV, and some metals' were off by as large a share or more. A small shift whose initial- and final-state parts nearly cancel can be off by a larger one. A member with unlike atoms of an element gives the sort that its note names. Unless the quantity names an element, that atom can be of another element from one member to the next, as the one that binds comes first. Outside metals each face has its own zero, its vacuum level, so a change of binding energy between faces includes that of their potentials, and spectra wouldn't show it as it stands. Members can differ in their site and coverage, and their own records have the known errors."], "members": [{"member": "bare MgO(100)", "note": "2p3/2 of Si in SiH2I2, bonded to 2 H and 2 I, and to O of the surface; counted from free SiH2I2's Si bonded to 2 H and 2 I; its sort is unchecked against measurements", "r²SCAN": -1.97, "HSE06": -1.95, "PBEsol": -2.02}, {"member": "bare α-Al₂O₃(0001)", "note": "2p3/2 of Si in SiH2I2, bonded to 2 H and 2 I, and to O of the surface; counted from free SiH2I2's Si bonded to 2 H and 2 I; its sort is unchecked against measurements", "r²SCAN": -0.19, "HSE06": -0.11, "PBEsol": -0.31}, {"member": "bare anatase TiO₂(101)", "note": "2p3/2 of Si in SiH2I2, bonded to 2 H and 2 I; counted from free SiH2I2's Si bonded to 2 H and 2 I; its sort is unchecked against measurements", "r²SCAN": -0.5, "HSE06": -0.45, "PBEsol": -0.56}, {"member": "bare monoclinic ZrO₂(-111)", "note": "2p3/2 of Si in SiH2I2, bonded to 2 H and I, and to O of the surface; counted from free SiH2I2's Si bonded to 2 H and 2 I; its own record has a doubt; its sort is unchecked against measurements", "r²SCAN": -1.29, "HSE06": -1.21, "PBEsol": -1.34}], "agreement": {"margin": 0.1, "all methods": {"on_each_member's_sign": {"agree": 4, "disagree": 0}, "on_each_pair's_order": {"agree": 6, "disagree": 0}}, "HSE06 against r²SCAN": {"on_each_member's_sign": {"agree": 4, "disagree": 0}, "on_each_pair's_order": {"agree": 6, "disagree": 0}, "mean_difference": 0.0575, "mean_absolute_difference_as_percent_of_the_mean_size": 5.8, "mean_absolute_difference_in_changes_between_members_as_percent_of_their_mean_size": 3.4}, "PBEsol against r²SCAN": {"on_each_member's_sign": {"agree": 4, "disagree": 0}, "on_each_pair's_order": {"agree": 6, "disagree": 0}, "mean_difference": -0.07, "mean_absolute_difference_as_percent_of_the_mean_size": 7.1, "mean_absolute_difference_in_changes_between_members_as_percent_of_their_mean_size": 3.6}}}, {"quantity": "I 3d5/2 binding energy from the clean face's vacuum level, in eV", "methods_and_checks": ["Plane-wave PAW DFT in VASP 6.6.1, as the difference of total energies with and without a core hole, corrected on a surface for the hole's periodic images. Each functional takes the same structure, which r²SCAN+rVV10 in our DFT code relaxed, mostly from a learned potential's proposal. Each element's binding energies are tied to one measured line, so the functionals' agreement on their size shows little, and it's their changes between members that test them. The runs have a frozen core, and on our test molecules r²SCAN's 2p shifts of Al, Si, P and S were on average 6 to 7% larger than all-electron PySCF's, by up to 0.6 eV, and some metals' were off by as large a share or more. A small shift whose initial- and final-state parts nearly cancel can be off by a larger one. A member with unlike atoms of an element gives the sort that its note names. Unless the quantity names an element, that atom can be of another element from one member to the next, as the one that binds comes first. Outside metals each face has its own zero, its vacuum level, so a change of binding energy between faces includes that of their potentials, and spectra wouldn't show it as it stands. Members can differ in their site and coverage, and their own records have the known errors."], "members": [{"member": "bare MgO(100)", "note": "3d5/2 of I in SiH2I2, bonded to Si, and to Mg of the surface; its sort is unchecked against measurements", "r²SCAN": 623.88, "HSE06": 623.83, "PBEsol": 623.91}, {"member": "bare α-Al₂O₃(0001)", "note": "3d5/2 of I in SiH2I2, bonded to Si, and to Al of the surface; its sort is unchecked against measurements", "r²SCAN": 625.59, "HSE06": 625.61, "PBEsol": 625.57}, {"member": "bare anatase TiO₂(101)", "note": "3d5/2 of I in SiH2I2, bonded to Si, and to Ti of the surface; its sort is unchecked against measurements", "r²SCAN": 626.21, "HSE06": 626.26, "PBEsol": 626.16}, {"member": "bare monoclinic ZrO₂(-111)", "note": "3d5/2 of I in SiH2I2, bonded to Zr of the surface; its own record has a doubt; its sort is unchecked against measurements", "r²SCAN": 624.15, "HSE06": 624.2, "PBEsol": 624.26}], "agreement": {"margin": 0.1, "all methods": {"on_each_member's_sign": {"agree": 4, "disagree": 0}, "on_each_pair's_order": {"agree": 6, "disagree": 0}}, "HSE06 against r²SCAN": {"on_each_member's_sign": {"agree": 4, "disagree": 0}, "on_each_pair's_order": {"agree": 6, "disagree": 0}, "mean_difference": 0.0175, "mean_absolute_difference_as_percent_of_the_mean_size": 0.0, "mean_absolute_difference_in_changes_between_members_as_percent_of_their_mean_size": 3.9}, "PBEsol against r²SCAN": {"on_each_member's_sign": {"agree": 4, "disagree": 0}, "on_each_pair's_order": {"agree": 6, "disagree": 0}, "mean_difference": 0.0175, "mean_absolute_difference_as_percent_of_the_mean_size": 0.0, "mean_absolute_difference_in_changes_between_members_as_percent_of_their_mean_size": 6.3}}}, {"quantity": "shift from free SiH2I2's I bonded to Si, in eV", "methods_and_checks": ["Plane-wave PAW DFT in VASP 6.6.1, as the difference of total energies with and without a core hole, corrected on a surface for the hole's periodic images. Each functional takes the same structure, which r²SCAN+rVV10 in our DFT code relaxed, mostly from a learned potential's proposal. Each element's binding energies are tied to one measured line, so the functionals' agreement on their size shows little, and it's their changes between members that test them. The runs have a frozen core, and on our test molecules r²SCAN's 2p shifts of Al, Si, P and S were on average 6 to 7% larger than all-electron PySCF's, by up to 0.6 eV, and some metals' were off by as large a share or more. A small shift whose initial- and final-state parts nearly cancel can be off by a larger one. A member with unlike atoms of an element gives the sort that its note names. Unless the quantity names an element, that atom can be of another element from one member to the next, as the one that binds comes first. Outside metals each face has its own zero, its vacuum level, so a change of binding energy between faces includes that of their potentials, and spectra wouldn't show it as it stands. Members can differ in their site and coverage, and their own records have the known errors."], "members": [{"member": "bare MgO(100)", "note": "3d5/2 of I in SiH2I2, bonded to Si, and to Mg of the surface; counted from free SiH2I2's I bonded to Si; its sort is unchecked against measurements", "r²SCAN": -2.76, "HSE06": -2.82, "PBEsol": -2.73}, {"member": "bare α-Al₂O₃(0001)", "note": "3d5/2 of I in SiH2I2, bonded to Si, and to Al of the surface; counted from free SiH2I2's I bonded to Si; its sort is unchecked against measurements", "r²SCAN": -1.05, "HSE06": -1.04, "PBEsol": -1.08}, {"member": "bare anatase TiO₂(101)", "note": "3d5/2 of I in SiH2I2, bonded to Si, and to Ti of the surface; counted from free SiH2I2's I bonded to Si; its sort is unchecked against measurements", "r²SCAN": -0.43, "HSE06": -0.39, "PBEsol": -0.49}, {"member": "bare monoclinic ZrO₂(-111)", "note": "3d5/2 of I in SiH2I2, bonded to Zr of the surface; counted from free SiH2I2's I bonded to Si; its own record has a doubt; its sort is unchecked against measurements", "r²SCAN": -2.49, "HSE06": -2.44, "PBEsol": -2.39}], "agreement": {"margin": 0.1, "all methods": {"on_each_member's_sign": {"agree": 4, "disagree": 0}, "on_each_pair's_order": {"agree": 6, "disagree": 0}}, "HSE06 against r²SCAN": {"on_each_member's_sign": {"agree": 4, "disagree": 0}, "on_each_pair's_order": {"agree": 6, "disagree": 0}, "mean_difference": 0.01, "mean_absolute_difference_as_percent_of_the_mean_size": 2.4, "mean_absolute_difference_in_changes_between_members_as_percent_of_their_mean_size": 4.3}, "PBEsol against r²SCAN": {"on_each_member's_sign": {"agree": 4, "disagree": 0}, "on_each_pair's_order": {"agree": 6, "disagree": 0}, "mean_difference": 0.01, "mean_absolute_difference_as_percent_of_the_mean_size": 3.3, "mean_absolute_difference_in_changes_between_members_as_percent_of_their_mean_size": 6.4}}}, {"quantity": "shift from the substrate's own line, of a surface atom that the species has changed, in eV", "methods_and_checks": ["Plane-wave PAW DFT in VASP 6.6.1, as the difference of total energies with and without a core hole, corrected on a surface for the hole's periodic images. Each functional takes the same structure, which r²SCAN+rVV10 in our DFT code relaxed, mostly from a learned potential's proposal. Each element's binding energies are tied to one measured line, so the functionals' agreement on their size shows little, and it's their changes between members that test them. The runs have a frozen core, and on our test molecules r²SCAN's 2p shifts of Al, Si, P and S were on average 6 to 7% larger than all-electron PySCF's, by up to 0.6 eV, and some metals' were off by as large a share or more. A small shift whose initial- and final-state parts nearly cancel can be off by a larger one. A member with unlike atoms of an element gives the sort that its note names. Unless the quantity names an element, that atom can be of another element from one member to the next, as the one that binds comes first. Outside metals each face has its own zero, its vacuum level, so a change of binding energy between faces includes that of their potentials, and spectra wouldn't show it as it stands. Members can differ in their site and coverage, and their own records have the known errors."], "members": [{"member": "bare MgO(100)", "note": "2p3/2 of surface Mg bonded to 5 O, and to I of the species; its sort is unchecked against measurements", "r²SCAN": 0.71, "HSE06": 0.74, "PBEsol": 0.68}, {"member": "bare α-Al₂O₃(0001)", "note": "1s of surface O bonded to 2 Al, and to Si of the species; its sort is unchecked against measurements", "r²SCAN": 1.95, "HSE06": 1.96, "PBEsol": 1.84}, {"member": "bare anatase TiO₂(101)", "note": "2p3/2 of surface Ti bonded to 5 O, and to I of the species; its sort is unchecked against measurements", "r²SCAN": -0.15, "HSE06": -0.21, "PBEsol": -0.14}, {"member": "bare monoclinic ZrO₂(-111)", "note": "3d5/2 of surface Zr bonded to 6 O, and to I of the species; its own record has a doubt; its sort is unchecked against measurements", "r²SCAN": 0.09, "HSE06": 0.1, "PBEsol": 0.06}], "agreement": {"margin": 0.1, "all methods": {"on_each_member's_sign": {"agree": 3, "disagree": 0, "too_close_to_tell": 1}, "on_each_pair's_order": {"agree": 6, "disagree": 0}}, "HSE06 against r²SCAN": {"on_each_member's_sign": {"agree": 3, "disagree": 0, "too_close_to_tell": 1}, "on_each_pair's_order": {"agree": 6, "disagree": 0}, "mean_difference": -0.0025, "mean_absolute_difference_as_percent_of_the_mean_size": 3.8, "mean_absolute_difference_in_changes_between_members_as_percent_of_their_mean_size": 3.9}, "PBEsol against r²SCAN": {"on_each_member's_sign": {"agree": 3, "disagree": 0, "too_close_to_tell": 1}, "on_each_pair's_order": {"agree": 6, "disagree": 0}, "mean_difference": -0.04, "mean_absolute_difference_as_percent_of_the_mean_size": 6.2, "mean_absolute_difference_in_changes_between_members_as_percent_of_their_mean_size": 5.2}}}]}